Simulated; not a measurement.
{"case": "Al in place of Ge or Si at the interface of Si on Si₀.₇₅Ge₀.₂₅(001)", "method": "The results below are calculated by density functional theory, and not measured. Each follows the name of its functional. The learned potential PET-MAD relaxed 247 starting structures. From its lowest and displacements of the best, r²SCAN in our DFT code (PAW, 500 eV, Gaussian smearing of 0.1 eV) relaxed 23 to 0.02 eV/Å on a shifted 3×3 k-mesh, and gave the listed sites' values on 7×7. The cell keeps the clean superlattice's size. HSE06, also in our DFT code, ran on the whole cell at r²SCAN's structures. Its value is its difference from r²SCAN on 3×3, added to r²SCAN's. Taking that on 2×2 instead moves the energies and shifts that are given by up to 0.01 eV. For 1 of HSE06's sites our DFT code warned that a state with a gap or unpaired electrons might lie lower, which wasn't pursued. Band edges are the bulk crystal's in the same functional, placed in the cell by the potential at its atoms. For the lower density, only each region's lowest site, and any undistorted rival of a distorted one, were relaxed again by r²SCAN in a wider cell, with spin where they had it and values on 4×4. The meshes leave a change of under about 0.03 eV between the densities unresolved. A site has spin only where a moment is given. Nothing has spin–orbit coupling.", "check_against_measurements": "Eight partition energies, of B, P and As between Si or Ge and SiGe and of Be and Zn at junctions on GaAs and InP, were compared with values worked out from measured concentrations, after scaling to the measured alloy where that differed. r²SCAN had the preferred side right in all eight and missed them by 0.05 eV (root mean square), and HSE06 by 0.07 eV, against 0.12 eV for guessing no preference. Arsenic was tested only against Ge, and the values on Si are means over two ordered alloys, of which that with 25% Ge gave P no preference. No measurement tested the segregation energies to the interface itself, the shifts, the offsets, any interstitial, any other dopant or host, or any other sort of junction.", "numerical_checks": "In 13 cases at such junctions, r²SCAN single points in VASP came within 0.02 eV of our DFT code's for one segregation energy each and any shift, and a finer k-mesh moved those by up to 0.02 eV. A longer search found no lower site for that energy. In eight more, with Li, Na, Cu, Br, Tl, Pb, Sc and Cd, r²SCAN in VASP came within 0.03 eV.", "limits": "This is one ordered interface at 0 K, with one dopant atom in each cell. It has no steps, dislocations, vacancies, clusters or second phases, which can dominate a real sample, and nothing tests whether so much of the dopant would dissolve.", "interface": "Calculated figures here are r²SCAN's, unless another method is named. The cell is a coherent (001) superlattice of 27 Å of Si₀.₇₅Ge₀.₂₅ and 27 Å of Si, in the diamond structure, at r²SCAN's lattice constant of Si₀.₇₅Ge₀.₂₅ (a = 5.495 Å). The Si is stretched by 0.9% in the plane. The Si₀.₇₅Ge₀.₂₅ is an ordered stand-in for the random alloy, in which every atom has one Ge and three Si neighbours. Its planes come in pairs, alternately of pure Si and half Ge, and it ends at both faces in one plane of pure Si. The atoms and the period were relaxed in r²SCAN from the ideal lattice's sites. No intermixed or stepped interface was tried, and there are no dislocations.", "definitions": "The segregation energy is that of the cell with Al on the lowest site found at the interface, less that with it on the lowest found in one side's interior, both in place of Ge or Si. It is negative where the dopant prefers the interface, which reaches from about 3.7 Å under the boundary to 2.7 Å over it. The boundary is the height at which Si₀.₇₅Ge₀.₂₅, below, meets Si. The energies in sites count from that lowest site at the interface. Every cell is neutral and has one dopant, so in an interior too the dopants form a sheet. Its carriers can pass to the other side, 1 to 2 nm away, so that reference isn't a bulk crystal's at a set Fermi level. The shift is the rise that the dopant gives to the bands of Si against those of Si₀.₇₅Ge₀.₂₅, from the electrostatic potential at each side's deep atoms, followed along its slope to the boundary. Only one of the cell's two interfaces is doped. An offset is the edge of Si less that of Si₀.₇₅Ge₀.₂₅. Al was also tried as an interstitial, with DFT only where the potential put that near the lowest. Sites that replace different atoms are compared at the chemical potentials that the crystals Si₃Ge and Si set.", "warnings": ["The alloy is one ordered arrangement. In r²SCAN two such alloys on Si departed from a steady trend with Ge by about 0.1 eV in the conduction offset and 0.06 eV in donors' energies, so smaller values needn't have a random alloy's sign."], "dopant_density_in_1e14_per_cm2": 1.66, "segregation_energy_eV": {"from the interior of Si₀.₇₅Ge₀.₂₅": {"r2SCAN": 0.0, "HSE06": 0.0}, "from the interior of Si": {"r2SCAN": -0.17, "HSE06": -0.18}}, "band_offset_shift_eV": {"r2SCAN": null, "HSE06": null}, "lowest_site_at_the_interface": {"relaxed_in": "r2SCAN", "place": "the third atomic layer of Si₀.₇₅Ge₀.₂₅", "sort": "in place of Si", "height_over_the_boundary_A": -3.5, "neighbours": "3 Si at 2.42 Å and 1 Ge at 2.44 Å", "replaces_atom": 71}, "partition_energy_eV": {"inside Si less inside Si₀.₇₅Ge₀.₂₅": {"r2SCAN": 0.17, "HSE06": 0.17}}, "band_offsets_eV": {"r2SCAN": {"clean": {"valence": -0.06, "conduction": -0.06}}, "HSE06": {"clean": {"valence": -0.09, "conduction": -0.06}}}, "at_a_lower_density_in_r2SCAN": {"dopant_density_in_1e14_per_cm2": 0.83, "segregation_energy_eV": {"from the interior of Si₀.₇₅Ge₀.₂₅": 0.03, "from the interior of Si": -0.12}, "band_offset_shift_eV": null, "neighbours_at_the_interface": "3 Si at 2.42 to 2.43 Å and 1 Ge at 2.44 Å"}, "sites": [{"relaxed_in": "r2SCAN", "place": "the interior of Si₀.₇₅Ge₀.₂₅", "sort": "in place of Si", "height_over_the_boundary_A": -15.8, "neighbours": "3 Si at 2.41 to 2.42 Å and 1 Ge at 2.43 Å", "replaces_atom": 33, "counts_as_the_interface": false, "energy_eV": {"r2SCAN": 0.0, "HSE06": 0.0}}, {"relaxed_in": "r2SCAN", "place": "the interior of Si₀.₇₅Ge₀.₂₅", "sort": "in place of Ge", "height_over_the_boundary_A": -14.4, "neighbours": "3 Si at 2.42 Å and 1 Ge at 2.43 Å", "replaces_atom": 37, "counts_as_the_interface": false, "energy_eV": {"r2SCAN": 0.03}}, {"relaxed_in": "r2SCAN", "place": "the sixth atomic layer of Si₀.₇₅Ge₀.₂₅", "sort": "in place of Si", "height_over_the_boundary_A": -7.5, "neighbours": "3 Si at 2.42 Å and 1 Ge at 2.43 Å", "replaces_atom": 59, "counts_as_the_interface": false, "energy_eV": {"r2SCAN": -0.02}}, {"relaxed_in": "r2SCAN", "place": "the third atomic layer of Si₀.₇₅Ge₀.₂₅", "sort": "in place of Si", "height_over_the_boundary_A": -3.5, "neighbours": "3 Si at 2.42 Å and 1 Ge at 2.44 Å", "replaces_atom": 71, "counts_as_the_interface": true, "energy_eV": {"r2SCAN": 0.0, "HSE06": 0.0}, "band_offset_shift_eV": {"r2SCAN": null, "HSE06": null}}, {"relaxed_in": "r2SCAN", "place": "the third atomic layer of Si₀.₇₅Ge₀.₂₅", "sort": "in place of Ge", "height_over_the_boundary_A": -3.4, "neighbours": "3 Si at 2.42 Å and 1 Ge at 2.43 Å", "replaces_atom": 69, "counts_as_the_interface": true, "energy_eV": {"r2SCAN": 0.04}, "band_offset_shift_eV": {"r2SCAN": null}}, {"relaxed_in": "r2SCAN", "place": "the second atomic layer of Si₀.₇₅Ge₀.₂₅", "sort": "in place of Si", "height_over_the_boundary_A": -2.1, "neighbours": "3 Si at 2.41 to 2.42 Å and 1 Ge at 2.44 Å", "replaces_atom": 75, "counts_as_the_interface": true, "energy_eV": {"r2SCAN": 0.01, "HSE06": 0.01}, "band_offset_shift_eV": {"r2SCAN": null, "HSE06": null}}, {"relaxed_in": "r2SCAN", "place": "the first atomic layer of Si₀.₇₅Ge₀.₂₅", "sort": "in place of Si", "height_over_the_boundary_A": -0.7, "neighbours": "3 Si at 2.41 to 2.42 Å and 1 Ge at 2.44 Å", "replaces_atom": 77, "counts_as_the_interface": true, "energy_eV": {"r2SCAN": 0.04}, "band_offset_shift_eV": {"r2SCAN": null}}, {"relaxed_in": "r2SCAN", "place": "the interior of Si", "sort": "in place of Si", "height_over_the_boundary_A": 12.8, "neighbours": "4 Si at 2.42 Å", "replaces_atom": 117, "counts_as_the_interface": false, "energy_eV": {"r2SCAN": 0.17, "HSE06": 0.18}}], "change_in_an_electrons_potential_energy": {"about": "In r²SCAN, with the dopant on that lowest site: the median over the other atoms in slices of 4 Å, against the deep atoms of Si₀.₇₅Ge₀.₂₅.", "height_over_the_boundary_A": [-25, -22, -19, -14, -10, -6, -2, 2, 6, 10, 14, 18, 22, 26], "eV": [-0.03, -0.04, -0.03, -0.02, 0.03, 0.13, 0.16, 0.09, 0.05, 0.02, 0.0, -0.01, -0.02, -0.03]}, "why_null": ["For r²SCAN's shift, HSE06's shift, the lower density's shift and a shift in sites: the doped cell has a partly filled band or bent bands, so that the shift depends on where it's read."], "structures": {"about": "Cartesian positions in Å, both relaxed in r²SCAN. The doped one has the lowest site at the interface, and began from PET-MAD's relaxed structure. Atoms count from 1.", "cell": [[7.7711, 0.0, 0.0], [0.0, 7.7711, 0.0], [0.0, 0.0, 54.504]], "boundary_z": 27.49, "clean": ["Si 3.889 1.916 0.688", "Si 0.004 5.802 0.689", "Si 3.889 5.855 0.688", "Si 0.003 1.969 0.688", "Ge -0.028 0.000 2.053", "Ge 3.858 3.886 2.053", "Si 3.914 0.000 2.068", "Si 0.029 3.886 2.067", "Ge 1.962 0.000 3.456", "Ge 5.848 3.885 3.457", "Si 5.813 0.000 3.469", "Si 1.928 3.885 3.469", "Si 1.944 1.959 4.836", "Si 5.830 5.844 4.836", "Si 1.944 5.811 4.836", "Si 5.830 1.926 4.836", "Si 3.887 1.922 6.182", "Si 0.001 5.807 6.182", "Si 3.887 5.848 6.182", "Si 0.001 1.963 6.182", "Ge -0.022 -0.001 7.554", "Ge 3.863 3.885 7.553", "Si 3.906 0.000 7.556", "Si 0.021 3.885 7.557", "Ge 1.964 0.000 8.957", "Ge 5.849 3.885 8.956", "Si 5.809 -0.001 8.958", "Si 1.924 3.885 8.958", "Si 1.942 1.961 10.330", "Si 5.828 5.847 10.330", "Si 1.942 5.809 10.330", "Si 5.828 1.923 10.330", "Si 3.885 1.923 11.676", "Si -0.001 5.808 11.676", "Si 3.885 5.848 11.676", "Si -0.001 1.962 11.676", "Ge -0.023 -0.001 13.049", "Ge 3.862 3.885 13.049", "Si 3.903 0.000 13.050", "Si 0.018 3.885 13.050", "Ge 1.962 0.001 14.452", "Ge 5.848 3.886 14.452", "Si 5.807 0.000 14.451", "Si 1.921 3.886 14.451", "Si 1.941 1.963 15.825", "Si 5.825 5.848 15.825", "Si 1.940 5.809 15.825", "Si 5.826 1.924 15.824", "Si 3.883 1.924 17.171", "Si -0.003 5.810 17.170", "Si 3.883 5.848 17.171", "Si -0.003 1.963 17.170", "Ge -0.023 0.000 18.544", "Ge 3.862 3.886 18.544", "Si 3.902 0.001 18.543", "Si 0.016 3.886 18.543", "Ge 1.963 0.001 19.948", "Ge 5.847 3.886 19.947", "Si 5.805 0.001 19.944", "Si 1.919 3.886 19.944", "Si 1.940 1.965 21.319", "Si 5.826 5.849 21.319", "Si 1.940 5.808 21.319", "Si 5.825 1.923 21.319", "Si 3.882 1.927 22.665", "Si -0.003 5.813 22.665", "Si 3.882 5.846 22.665", "Si -0.003 1.960 22.665", "Ge -0.020 0.001 24.044", "Ge 3.865 3.887 24.044", "Si 3.900 0.001 24.032", "Si 0.014 3.886 24.032", "Ge 1.969 0.000 25.447", "Ge 5.855 3.885 25.448", "Si 5.799 0.000 25.433", "Si 1.913 3.886 25.433", "Si 1.939 1.969 26.813", "Si 5.825 5.856 26.812", "Si 1.939 5.802 26.813", "Si 5.825 1.916 26.813", "Si 3.882 1.950 28.161", "Si -0.003 5.835 28.162", "Si 3.882 5.821 28.161", "Si -0.003 1.936 28.161", "Si 0.005 0.000 29.520", "Si 3.891 3.885 29.520", "Si 3.876 0.000 29.507", "Si -0.009 3.886 29.508", "Si 1.943 0.000 30.871", "Si 5.829 3.885 30.871", "Si 5.824 0.000 30.859", "Si 1.938 3.885 30.859", "Si 1.941 1.946 32.217", "Si 5.827 5.831 32.217", "Si 1.941 5.825 32.217", "Si 5.827 1.940 32.217", "Si 3.884 1.944 33.569", "Si -0.001 5.829 33.568", "Si 3.884 5.827 33.568", "Si -0.002 1.942 33.569", "Si 0.000 0.000 34.921", "Si 3.885 3.886 34.921", "Si 3.883 0.000 34.919", "Si -0.002 3.886 34.919", "Si 1.942 0.000 36.273", "Si 5.828 3.885 36.273", "Si 5.827 0.000 36.271", "Si 1.941 3.885 36.271", "Si 1.942 1.943 37.624", "Si 5.827 5.829 37.623", "Si 1.942 5.828 37.623", "Si 5.827 1.942 37.623", "Si 3.885 1.943 38.975", "Si -0.001 5.828 38.975", "Si 3.885 5.828 38.975", "Si -0.001 1.943 38.975", "Si 0.000 0.000 40.326", "Si 3.885 3.885 40.327", "Si 3.885 0.000 40.327", "Si -0.001 3.886 40.327", "Si 1.942 0.000 41.678", "Si 5.828 3.886 41.678", "Si 5.828 0.000 41.678", "Si 1.943 3.886 41.678", "Si 1.943 1.943 43.030", "Si 5.828 5.828 43.030", "Si 1.943 5.829 43.030", "Si 5.828 1.943 43.030", "Si 3.886 1.943 44.381", "Si 0.000 5.828 44.381", "Si 3.886 5.829 44.381", "Si 0.000 1.943 44.382", "Si 0.000 0.000 45.732", "Si 3.886 3.886 45.732", "Si 3.886 0.000 45.734", "Si 0.001 3.886 45.734", "Si 1.942 0.001 47.084", "Si 5.828 3.886 47.084", "Si 5.830 0.001 47.085", "Si 1.945 3.886 47.086", "Si 1.944 1.942 48.437", "Si 5.829 5.828 48.436", "Si 1.944 5.830 48.436", "Si 5.829 1.944 48.436", "Si 3.887 1.941 49.788", "Si 0.001 5.826 49.788", "Si 3.887 5.831 49.788", "Si 0.001 1.946 49.788", "Si -0.001 0.001 51.133", "Si 3.885 3.886 51.133", "Si 3.890 0.000 51.146", "Si 0.004 3.886 51.146", "Si 1.938 0.000 52.485", "Si 5.823 3.886 52.485", "Si 5.837 0.000 52.498", "Si 1.952 3.886 52.497", "Si 1.946 1.936 53.843", "Si 5.832 5.821 53.844", "Si 1.946 5.836 53.843", "Si 5.831 1.950 53.844"], "doped": ["Si 3.885 1.917 0.695", "Si 0.000 5.802 0.695", "Si 3.885 5.856 0.695", "Si 0.000 1.970 0.695", "Ge -0.030 0.001 2.059", "Ge 3.855 3.886 2.059", "Si 3.911 0.001 2.073", "Si 0.026 3.886 2.073", "Ge 1.959 0.001 3.460", "Ge 5.845 3.886 3.461", "Si 5.810 0.001 3.473", "Si 1.925 3.886 3.473", "Si 1.942 1.959 4.839", "Si 5.827 5.846 4.839", "Si 1.942 5.813 4.839", "Si 5.827 1.927 4.839", "Si 3.884 1.923 6.185", "Si -0.002 5.809 6.184", "Si 3.884 5.850 6.185", "Si -0.002 1.964 6.184", "Ge -0.025 0.001 7.555", "Ge 3.861 3.886 7.555", "Si 3.904 0.001 7.559", "Si 0.019 3.886 7.556", "Ge 1.961 0.001 8.958", "Ge 5.848 3.887 8.956", "Si 5.808 0.001 8.959", "Si 1.920 3.887 8.957", "Si 1.939 1.964 10.329", "Si 5.827 5.848 10.329", "Si 1.939 5.809 10.329", "Si 5.827 1.926 10.329", "Si 3.883 1.927 11.672", "Si -0.003 5.810 11.677", "Si 3.883 5.847 11.672", "Si -0.003 1.965 11.677", "Ge -0.024 0.002 13.048", "Ge 3.861 3.887 13.047", "Si 3.902 0.001 13.039", "Si 0.016 3.887 13.051", "Ge 1.966 0.002 14.443", "Ge 5.845 3.887 14.452", "Si 5.801 0.002 14.442", "Si 1.921 3.887 14.450", "Si 1.943 1.960 15.819", "Si 5.819 5.854 15.818", "Si 1.943 5.815 15.819", "Si 5.820 1.920 15.818", "Si 3.882 1.924 17.172", "Si -0.004 5.823 17.152", "Si 3.882 5.851 17.173", "Si -0.004 1.952 17.153", "Ge -0.026 0.002 18.546", "Ge 3.862 3.887 18.547", "Si 3.899 0.002 18.551", "Si 0.015 3.888 18.495", "Ge 1.958 0.002 19.956", "Ge 5.875 3.888 19.916", "Si 5.804 0.002 19.952", "Si 1.891 3.887 19.911", "Si 1.929 1.986 21.306", "Si 5.825 5.832 21.309", "Si 1.929 5.789 21.307", "Si 5.825 1.944 21.308", "Si 3.875 1.966 22.623", "Si -0.007 5.818 22.676", "Si 3.875 5.809 22.623", "Si -0.007 1.957 22.676", "Ge -0.018 0.002 24.079", "Ge 3.857 3.887 24.031", "Al 3.905 0.002 24.031", "Si 0.010 3.888 24.043", "Ge 1.957 0.002 25.495", "Ge 5.843 3.887 25.456", "Si 5.833 0.002 25.499", "Si 1.913 3.888 25.445", "Si 1.918 1.972 26.838", "Si 5.840 5.851 26.844", "Si 1.918 5.804 26.838", "Si 5.841 1.925 26.844", "Si 3.878 1.954 28.174", "Si -0.005 5.814 28.210", "Si 3.878 5.822 28.174", "Si -0.004 1.962 28.210", "Si 0.000 0.002 29.538", "Si 3.886 3.888 29.538", "Si 3.872 0.002 29.520", "Si -0.010 3.888 29.569", "Si 1.942 0.003 30.889", "Si 5.816 3.888 30.905", "Si 5.818 0.003 30.877", "Si 1.945 3.888 30.896", "Si 1.941 1.943 32.242", "Si 5.819 5.837 32.241", "Si 1.941 5.833 32.242", "Si 5.819 1.939 32.241", "Si 3.880 1.942 33.595", "Si -0.006 5.833 33.588", "Si 3.880 5.834 33.595", "Si -0.006 1.943 33.588", "Si -0.005 0.003 34.941", "Si 3.881 3.888 34.941", "Si 3.880 0.003 34.947", "Si -0.006 3.888 34.937", "Si 1.936 0.003 36.294", "Si 5.824 3.888 36.291", "Si 5.825 0.003 36.293", "Si 1.937 3.888 36.290", "Si 1.937 1.947 37.643", "Si 5.825 5.830 37.643", "Si 1.937 5.830 37.643", "Si 5.825 1.946 37.643", "Si 3.881 1.946 38.993", "Si -0.004 5.830 38.994", "Si 3.881 5.831 38.993", "Si -0.005 1.946 38.994", "Si -0.004 0.003 40.344", "Si 3.882 3.888 40.344", "Si 3.881 0.003 40.343", "Si -0.004 3.888 40.345", "Si 1.939 0.003 41.694", "Si 5.824 3.888 41.695", "Si 5.824 0.003 41.694", "Si 1.939 3.888 41.695", "Si 1.940 1.945 43.045", "Si 5.825 5.831 43.045", "Si 1.940 5.831 43.045", "Si 5.825 1.945 43.045", "Si 3.882 1.944 44.396", "Si -0.003 5.830 44.396", "Si 3.882 5.831 44.396", "Si -0.003 1.945 44.396", "Si -0.003 0.002 45.746", "Si 3.882 3.888 45.746", "Si 3.883 0.002 45.748", "Si -0.002 3.888 45.747", "Si 1.939 0.002 47.097", "Si 5.825 3.887 47.096", "Si 5.827 0.002 47.098", "Si 1.941 3.887 47.098", "Si 1.941 1.943 48.448", "Si 5.826 5.829 48.448", "Si 1.941 5.831 48.448", "Si 5.826 1.946 48.448", "Si 3.884 1.941 49.799", "Si -0.002 5.827 49.799", "Si 3.884 5.832 49.799", "Si -0.002 1.947 49.799", "Si -0.004 0.001 51.143", "Si 3.881 3.887 51.143", "Si 3.887 0.001 51.155", "Si 0.001 3.887 51.155", "Si 1.934 0.001 52.494", "Si 5.820 3.886 52.494", "Si 5.834 0.001 52.506", "Si 1.948 3.886 52.506", "Si 1.942 1.936 53.851", "Si 5.828 5.822 53.851", "Si 1.942 5.836 53.851", "Si 5.828 1.951 53.851"]}, "run_times": ["r²SCAN relaxation in our DFT code, 28 runs (160 to 320 atoms): 93 to 289 s each on 16 vCPUs (AMD EPYC).", "search of the dopant's sites with the learned potential PET-MAD (160 atoms): 324 s on 16 vCPUs (Intel Xeon).", "r²SCAN single point in our DFT code, 29 runs (2 to 160 atoms): 8 to 429 s each on 16 vCPUs (AMD EPYC).", "HSE06 single point in our DFT code, 5 runs (160 atoms): 120 to 154 s each on 32 vCPUs (AMD EPYC).", "HSE06 single point in our DFT code, 5 runs (160 atoms): 117 to 132 s each on 16 vCPUs (AMD EPYC).", "r²SCAN single point in our DFT code, 4 runs (320 atoms): 146 to 334 s each on 32 vCPUs (AMD EPYC).", "r²SCAN band edges of a bulk crystal in our DFT code, 4 runs (2 to 8 atoms): 5 to 10 s each on 16 vCPUs (AMD EPYC).", "HSE06 band edges of a bulk crystal in our DFT code, 2 runs (2 to 8 atoms): 11 to 12 s each on 16 vCPUs (AMD EPYC)."]}